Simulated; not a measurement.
{"formula": "Ac3Cu2GaO9", "space_group": "P-3m1", "property": "relaxed structure and formation energy", "method": {"name": "r²SCAN", "program": "dft", "known_error": "On oxides and halides in our tests, it missed measured formation enthalpies by 0.07 eV per atom and volumes by 1% on average."}, "notes": ["A learned potential took the relaxation's first steps, and DFT finished it. No distortion of lower symmetry was looked for, except any that an order of spins or orbitals brings, so the crystal may be unstable against one.", "The values with spin–orbit coupling rest on a further run, with no atom moved and the spins started along c. All the others leave it out.", "The hull is built from a list of measured and predicted phases of these elements, in the same method. Most of those were relaxed by a learned potential and then loosely by DFT, which in a few left the potential's cell as it was.", "In our tests the cohesive energies of 22 transition metals missed by 0.4 eV per atom on average, and a compound carries its elements' errors in proportion.", "A label such as Ac1 counts that element's sites, in the structure's order.", "The formation energy is relative to fcc Cu, α-Ga, fcc Ac and O₂ molecules.", "Our list of phases has no other structure of this formula, so none was compared.", "Actinium has no stable isotope, so this crystal is radioactive.", "r²SCAN can choose the wrong magnetic order, or give one to a crystal that really has none."], "caution": "Some of these results are doubtful; see the notes after them.", "values": {"formation_energy_eV_per_atom": -2.483, "energy_above_hull_meV_per_atom": 22, "cohesive_energy_eV_per_atom": 5.6, "band_gap_eV": 0.31, "gap_is_direct": false, "least_direct_gap_eV": 0.41, "density_g_per_cm3": 9.33, "volume_Å3_per_atom": 12.12, "magnetic_order": "antiferromagnetic", "kind_of_order_is_decided_in_this_method": true, "net_moment_μB_per_formula_unit": 0.0, "formation_energy_with_spin_orbit_eV_per_atom": -2.478, "band_gap_with_spin_orbit_eV": 0.31, "dimensions_of_bonding": 3, "is_polar": false, "nearest_neighbours_Å": {"Cu–O": 1.96, "Ga–O": 1.96, "Ac–O": 2.77}, "neighbours": {"Cu": "6 O (3 at 1.96 and 3 at 1.97 Å) [CuO₆ octahedron]", "Ga": "6 O at 1.96 Å [GaO₆ octahedron]", "Ac1": "12 O (6 at 2.77 and 6 at 2.78 Å) [AcO₁₂ cuboctahedron]", "Ac2": "12 O (3 at 2.77 and 9 at 2.78 Å) [AcO₁₂ cuboctahedron]", "O1": "2 Cu at 1.96 Å (180° apart) and 4 Ac (2 at 2.77 and 2 at 2.78 Å)", "O2": "1 Ga at 1.96 Å, 1 Cu at 1.97 Å (Ga–O–Cu 180°) and 4 Ac (1 at 2.77 and 3 at 2.78 Å)"}, "shortest_distances_of_other_pairs_Å": {"Cu–Ac": 3.39, "Ga–Ac": 3.4, "Cu–Cu": 3.92, "Ac–Ac": 3.93, "Cu–Ga": 3.93}, "lowest_mixture_of_other_formulas": [{"formula": "AcCuO3", "space_group": "Pm-3m", "share_of_atoms": 0.667, "formation_energy_eV_per_atom": -2.277, "structure_is_from": "the Materials Project"}, {"formula": "AcGaO3", "space_group": "Pm-3m", "share_of_atoms": 0.333, "formation_energy_eV_per_atom": -2.963, "structure_is_from": "the Materials Project"}], "energy_above_that_mixture_meV_per_atom": 22}, "structure": {"cell": {"a": 5.559, "c": 6.793}, "sites": [["Cu", "2d", "1/3", "2/3", 0.3343], ["Ga", "1a", 0, 0, 0], ["Ac", "1b", 0, 0, 0.5], ["Ac", "2d", "1/3", "2/3", 0.8327], ["O", "3f", 0.5, 0, 0.5], ["O", "6i", 0.1662, 0.8338, 0.1664]], "relaxed_in": "r²SCAN", "before_relaxation": {"source": "a calculated one from the Alexandria database", "space_group": "P-3m1", "cell": {"a": 5.606, "c": 6.841}, "sites": [["Cu", "2d", "1/3", "2/3", 0.3347], ["Ga", "1a", 0, 0, 0], ["Ac", "1b", 0, 0, 0.5], ["Ac", "2d", "1/3", "2/3", 0.8324], ["O", "3f", 0.5, 0, 0.5], ["O", "6i", 0.166, 0.834, 0.1667]]}}, "notes_on_the_results": {"notes": ["Through its 6 O, Cu shares faces with 8 Ac, and corners with 3 Cu (Cu–O–Cu 180°) and 3 Ga. Through its 6 O, Ga shares faces with 8 Ac, and corners with 6 Cu. Through its 12 O, Ac1 shares faces with 6 Cu, 2 Ga and 6 Ac, and corners with 12 Ac. Through its 12 O, Ac2 shares faces with 5 Cu, 3 Ga and 6 Ac, and corners with 12 Ac.", "The band gap is indirect, from K to L. The least direct gap lies at L.", "Without a U, the gap in r²SCAN of a compound with moments on an open d shell can be several times too narrow."]}, "run_times": {"relaxation_and_ground_state": ["The learned potential PET-MAD, first guess at the structure, which DFT may not use (15 atoms): 8 s on 4 vCPUs (AMD EPYC).", "r²SCAN single point, 8 runs (15 atoms): from 15 s (135 k-points, light settings) to 79 s (135 k-points, spin-polarised, light settings) on 4 vCPUs (Intel Xeon), summing to 6.9 min.", "r²SCAN single point, 7 runs (spin-polarised): from 18 s to 3.4 min (both of those: 30 atoms, 72 k-points, light settings) on 16 vCPUs (Intel Xeon), summing to 10 min.", "r²SCAN relaxation, 4 runs (15 atoms): from 39 s (288 k-points, 5 steps) to 1.9 min (135 k-points, spin-polarised, 5 steps) on 16 vCPUs (Intel Xeon), summing to 5.1 min.", "r²SCAN single point with band energies, 3 runs (15 atoms, 288 k-points, spin-polarised): from 44 s (bands at 19 k-points) to 95 s (bands at 105 k-points) on 16 vCPUs (Intel Xeon), summing to 3.3 min.", "r²SCAN single point with band energies (15 atoms, 100 k-points, bands at 10 k-points, spin-polarised): 85 s on 4 vCPUs (Intel Xeon).", "r²SCAN+SOC single point with band energies (15 atoms, 100 k-points, bands at 10 k-points): 2.6 min on 16 vCPUs (Intel Xeon).", "Together these used 6.2 vCPU-hours."]}}